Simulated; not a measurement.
{"formula": "Fr2PuCl6", "space_group": "P-3m1", "property": "magnetic ground state among collinear orders", "method": {"name": "r²SCAN+U (U = 1 eV on Pu)", "program": "dft", "known_error": "Our tests don't give its error for the magnetic order of a compound of Np or Pu, and it can choose the wrong order, or give one to a crystal that really has none."}, "notes": ["The moments are spins alone, and a site's is that within a sphere whose radius is about 0.4 of its atom's shortest bond.", "The values with spin–orbit coupling rest on a further run, with no atom moved and the spins started along c. All the others leave it out. A small change in an actinide's spin doesn't show that the coupling matters little.", "Nearly all the compounds of Fr from which the hull is built are copies of like elements' compounds, so a missing competing phase is likelier than usual.", "The moments on plutonium are the spins alone, without the orbital moment, which opposes the spin and is usually as large or larger. The real moments on plutonium, and their order, may be quite different, or they may vanish."], "caution": "Some of these results are doubtful; see the notes after them.", "structure": {"cell": {"a": 7.555, "c": 6.238}, "sites": [["Fr", "2d", "1/3", "2/3", 0.269], ["Pu", "1a", 0, 0, 0], ["Cl", "6i", 0.1638, 0.8362, 0.7617]], "relaxed_in": "r²SCAN+U (U = 1 eV on Pu)", "starting_structure": "a guess, made by putting other elements into another crystal's structure, with its cell estimated from like compounds, by learned potentials and a fit to DFT's volumes"}, "values": {"magnetic_order": "ferromagnetic", "kind_of_order_is_decided_in_this_method": false, "net_moment_μB_per_formula_unit": 4.0, "magnetisation_T": 0.15, "site_moments_μB": {"Pu": 3.87}, "with_spin_orbit": {"sizes_of_spin_moments_μB": {"Pu": 3.67}, "net_spin_moment_μB_per_formula_unit": 3.84}, "without_it_on_the_same_k_points": {"sizes_of_spin_moments_μB": {"Pu": 3.87}, "net_spin_moment_μB_per_formula_unit": 4.0}, "list_of_orders": [{"order": "spins opposed in none of the Pu–Pu pairs at 6.24 Å and 2/3 at 7.56 Å", "energy_meV_per_magnetic_atom": -0.3}, {"order": "spins opposed in all of the Pu–Pu pairs at 6.24 Å and 2/3 at 7.56 Å", "energy_meV_per_magnetic_atom": -0.2}, {"order": "parallel spins", "energy_meV_per_magnetic_atom": 0}, {"order": "spins opposed in all of the Pu–Pu pairs at 6.24 Å and none at 7.56 Å", "energy_meV_per_magnetic_atom": 0.0}]}, "ground_state": {"method": "r²SCAN+U", "program": "dft", "energy_above_hull_meV_per_atom": 0}, "notes_on_the_results": {"notes": ["By their coarse meshes of k-points, the list's energies can be several meV off.", "The lowest orders that were compared lie within 1 meV per magnetic atom of each other, so in this method the crystal would order only below about 10 K, if at all, unless other pairs of spins couple more strongly.", "The magnetic order is undecided, since the lowest states are too close to rank with confidence. One of them has opposed spins and no net moment, and the values are for another.", "No state is clearly lower than this one, of those found from four collinear starts. The list's distances and energies, per Pu, are from rougher runs with fewer k-points, on the structure relaxed from parallel spins. With the full k-points, and relaxed only where that promised a gain, the best other state lies 0.2 meV per Pu lower. That is so slight that parallel spins are shown by convention. In the rougher runs, an opposed order at −0.2 meV per Pu has a gap in r²SCAN+U that is 0.09 eV wider than parallel spins'.", "The electrons with a U may settle in several states, and this is the lowest that a search found in this cell."]}}